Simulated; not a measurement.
{"formula": "Cu3Fe4V6O24", "space_group": "P1", "property": "magnetic ground state among collinear orders", "method": {"name": "r²SCAN+U (U = 2.5 eV on Fe and 1 eV on V)", "program": "dft", "known_error": "On oxides and halides with a U in our tests, it told rightly whether a magnet has a net moment or is an antiferromagnet in 158 of 184, missed measured ordered moments by 0.3 μB on average, and gave an order to 10 of 11 that really have none. Its competing phases and elements may have used one too. Put on one zero, their energies agreed within 0.13 meV per atom in nine of ten, but about one magnetic run in fifty ended in another state."}, "notes": ["The moments are spins alone, and a site's is that within a sphere whose radius is about 0.4 of its atom's shortest bond.", "A label such as Cu1 counts that element's sites, in the structure's order."], "caution": "Some of these results are doubtful; see the notes after them.", "structure": {"cell": {"a": 6.576, "b": 8.023, "c": 9.761, "alpha": 106.26, "beta": 103.54, "gamma": 102.26}, "sites": [["Cu", "1a", 0, 0, 0], ["Cu", "1a", 0.272, 0.7817, 0.2792], ["Cu", "1a", 0.7189, 0.2016, 0.7041], ["Fe", "1a", 0.048, 0.7075, 0.5144], ["Fe", "1a", 0.3857, 0.4454, 0.1114], ["Fe", "1a", 0.6251, 0.5515, 0.8929], ["Fe", "1a", 0.9627, 0.2984, 0.4951], ["V", "1a", 0.114, 0.6066, 0.8424], ["V", "1a", 0.2241, 0.156, 0.7733], ["V", "1a", 0.4193, 0.2362, 0.3856], ["V", "1a", 0.5957, 0.7736, 0.6282], ["V", "1a", 0.7835, 0.8464, 0.2328], ["V", "1a", 0.8958, 0.3962, 0.1679], ["O", "1a", 0.0066, 0.2111, 0.671], ["O", "1a", 0.0801, 0.5614, 0.6517], ["O", "1a", 0.1338, 0.5212, 0.1556], ["O", "1a", 0.1364, 0.8225, 0.9278], ["O", "1a", 0.1861, 0.9394, 0.6891], ["O", "1a", 0.211, 0.1916, 0.9577], ["O", "1a", 0.242, 0.2882, 0.478], ["O", "1a", 0.3189, 0.0168, 0.2723], ["O", "1a", 0.3354, 0.537, 0.9272], ["O", "1a", 0.3476, 0.742, 0.4977], ["O", "1a", 0.4475, 0.3633, 0.2733], ["O", "1a", 0.4787, 0.2689, 0.7698], ["O", "1a", 0.5281, 0.7287, 0.2298], ["O", "1a", 0.568, 0.6356, 0.7322], ["O", "1a", 0.6685, 0.2757, 0.5219], ["O", "1a", 0.6743, 0.4592, 0.0767], ["O", "1a", 0.7062, 0.9897, 0.7546], ["O", "1a", 0.7697, 0.7263, 0.5302], ["O", "1a", 0.7961, 0.8114, 0.0486], ["O", "1a", 0.8229, 0.0627, 0.3232], ["O", "1a", 0.8771, 0.1816, 0.0857], ["O", "1a", 0.8824, 0.4814, 0.8576], ["O", "1a", 0.9266, 0.4431, 0.3578], ["O", "1a", 0.9977, 0.7821, 0.3294]], "relaxed_in": "r²SCAN+U (U = 2.5 eV on Fe and 1 eV on V)", "starting_structure": "a measured one from the Crystallography Open Database"}, "values": {"magnetic_order": "ferrimagnetic", "kind_of_order_is_decided_in_this_method": false, "net_moment_μB_per_formula_unit": 1.0, "magnetisation_T": 0.025, "site_moments_μB": {"Cu1": 0.66, "Cu2": -0.67, "Cu3": 0.67, "Fe1": 3.93, "Fe4": 3.93, "Fe2": -3.88, "Fe3": -3.87, "V2": 0.04, "O1": 0.13, "O2": 0.12, "O23": 0.11, "O3": -0.1, "O22": -0.05, "O4": 0.05, "O21": 0.04, "O5": 0.07, "O20": 0.04, "O7": 0.09, "O18": 0.09, "O8": -0.06, "O17": 0.06, "O9": -0.11, "O16": -0.12, "O10": 0.08, "O15": 0.1, "O11": -0.11, "O14": -0.11, "O13": -0.12}, "list_of_orders": [{"order": "spins opposed in half of the Cu–Fe pairs at 3.07 Å, all of the Fe–Fe pairs at 3.13 Å and all at 4.72 Å", "energy_meV_per_magnetic_atom": -12.4}, {"order": "spins opposed in all of the Cu–Fe pairs at 3.07 Å, all of the Fe–Fe pairs at 3.13 Å and all at 4.72 Å", "energy_meV_per_magnetic_atom": -11.9}, {"order": "spins opposed in half of the Cu–Fe pairs at 3.07 Å, all of the Fe–Fe pairs at 3.13 Å and none at 4.72 Å", "energy_meV_per_magnetic_atom": -11.5}, {"order": "the ground state's order (spins opposed in half of the Cu–Fe pairs at 3.07 Å, none of the Fe–Fe pairs at 3.13 Å and all at 4.72 Å)", "energy_meV_per_magnetic_atom": -11.1}, {"order": "Cu opposed to Fe (spins opposed in all of the Cu–Fe pairs at 3.07 Å, none of the Fe–Fe pairs at 3.13 Å and none at 4.72 Å)", "energy_meV_per_magnetic_atom": -7.0}, {"order": "parallel spins", "energy_meV_per_magnetic_atom": 0}]}, "ground_state": {"method": "r²SCAN+U", "program": "dft", "energy_above_hull_meV_per_atom": 0}, "notes_on_the_results": {"notes": ["By their coarse meshes of k-points, the list's energies can be several meV off.", "The crystal's relaxation began in space group P-1 with 37 atoms in the primitive cell, and didn't keep that symmetry.", "The magnetic order is undecided, since the lowest states are too close to rank with confidence. One of them has opposed spins and no net moment, and the values are for another. Spins are parallel out to 3.08 Å, and opposed in all of the Cu2–Fe1 pairs at 3.13 Å and in none of the Fe2–Fe3 pairs at 3.13 Å.", "No state is clearly lower than this one, of those found from 61 collinear starts. The list's distances and energies, per Cu or Fe atom, are from rougher runs with fewer k-points, on the structure relaxed from parallel spins. With the two compared states relaxed and with the full k-points, this state lies 13.1 meV per Cu or Fe atom below parallel spins. The order that is lowest in the list has no final run to set against this one, so the pattern of the opposed spins is in doubt. The gap depends on the order: in r²SCAN+U and on the same k-points, another state, with opposed spins and no net moment, has a gap that is 0.15 eV narrower. The list leaves out further states, from −11.4 up.", "The crystal has moments on Cu, which has no U, and in our tests on such compounds the gap in r²SCAN+U was typically a third of HSE06's."]}}